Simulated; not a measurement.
{"formula": "Ca2Cu4AlGe3", "space_group": "P-4m2", "property": "optical response and colour of a metal", "method": {"name": "r²SCAN", "program": "dft", "known_error": "In our tests on 21 metals, its reflectance near 633 nm missed the measured one by 4 percentage points in the median, but by 19 to 28 in copper, TiN and AuAl₂, and in an earlier test by 38 in VN."}, "notes": ["The spectrum is that of independent particles, without local fields or spin–orbit coupling. The free electrons' damping isn't calculated, but taken as 0.1 eV. The transitions between bands are smeared by 0.1 eV, and their lifetimes, which would smooth peaks and dips, are left out.", "A reflectance is a flat surface's at normal incidence, and the colour is that of its mirror reflection in daylight. They and ε are means over polarisations. The film is free-standing and has that mean ε, and the sunlight is AM1.5G. The sphere is far smaller than the wavelength, and a value for a range is a mean over photon energy. The dip is the lowest clear local minimum from 390 to 750 nm, and its place is only rough.", "r²SCAN puts the filled d bands of Cu too high, so any transitions from them begin too low, in a true metal by some tenths of an eV.", "The lowest plasmon is taken as the first energy at which ε₁ rises through zero with an ε₂ under 2, or under 5 if that zero is sharp. The strongest peak of energy loss can lie far higher. Over 8 eV ε₁ often grazes zero, so the plasmon can be many eV wide, and another zero could have counted. Its energy hasn't been tested against measurement."], "values": {"unscreened_plasma_energy_of_free_electrons_eV": 5.64, "least_unscreened_plasma_energy_over_polarisations_eV": 5.35, "polarisation_of_plasmon_and_onset": "none, as they are those of the mean ε", "lowest_plasmon_eV": 14.66, "interband_onset_eV": null, "reflectance_percent": {"450 nm": 38, "550 nm": 54, "633 nm": 56, "650 nm": 57}, "permittivity_at_633_nm": {"ε1": -4.3, "ε2": 11}, "dip_in_reflectance": {"wavelength_nm": 460, "reflectance_percent": 37}, "interband_ε2": {"0.5 eV": 60, "0.75 eV": 32, "1 eV": 19, "1.25 eV": 15, "1.5 eV": 14, "2 eV": 11, "3 eV": 9.5, "5 eV": 7.1}, "plasmonic_quality_−ε1/ε2_at_633_nm": 0.38, "colour_CIELAB": {"L*": 78, "a*": -4, "b*": 15, "C*": 16}, "sunlight_absorbed_by_an_opaque_piece_percent": 37, "daylight_through_a_10_nm_film_percent": 36, "width_of_hyperbolic_range_eV": 0.0, "absorption_of_a_small_sphere_in_water_um2_per_um3": {"400 to 700 nm": 25, "700 to 1350 nm": 6.2}, "mean_interband_ε2_from_800_to_2500_nm": 25}, "structure": {"cell": {"a": 4.062, "c": 10.364}, "sites": [["Ca", "2g", 0, 0.5, 0.2417], ["Cu", "1a", 0, 0, 0], ["Cu", "1b", 0.5, 0.5, 0], ["Cu", "2g", 0, 0.5, 0.637], ["Al", "1c", 0.5, 0.5, 0.5], ["Ge", "1d", 0, 0, 0.5], ["Ge", "2g", 0, 0.5, 0.8693]], "relaxed_in": "r²SCAN", "starting_structure": "a calculated one from the Alexandria database"}, "ground_state": {"method": "r²SCAN", "program": "dft", "energy_above_hull_meV_per_atom": 43, "magnetic_order": "none"}, "notes_on_the_results": {"notes": ["The free electrons' plasma energy is 5.64 eV (5.8 across c and 5.4 along c). The mean ε₁ first rises through zero at 2.67 eV, but with an ε₂ of 7.8 that is too damped to count as a plasmon. The lowest zero that is sharp, or has little loss, is the plasmon at 14.66 eV.", "Up to 8 eV, the mean ε₂ of the transitions between bands has a local peak of 11 at 3.8 eV. It is already over 1 at 0.3 eV, the lowest energy that is looked at, so no onset is given. A clear window, in which it stays under 1 just above the plasmon, is looked for only where the plasmon lies under 5 eV.", "At 633 nm, by axis, ε is −2.6 + 13i across c and −7.8 + 7.9i along c. Depending on the polarisation, it reflects 51% across c and 65% along c, a contrast of 14 points.", "Between 0.5 and 5 eV, a small sphere of it in water absorbs with its most prominent peak at 2.52 eV, where its cross-section for each volume is 33 μm² per μm³ and ε is −0.59 + 5.1i for the polarisation that absorbs most. By 5 eV that cross-section has risen further, to 75. The sphere's plasmon needs ε₁ near −3.5 and a small ε₂.", "From 3.57 eV to 4.23 eV, ε₁ is negative for one polarisation and positive for another, and that is the widest of several such stretches. But to count as hyperbolic it has to be larger in size than ε₂ in both, and no such range is 0.05 eV wide. Within that stretch it comes nearest at 3.88 eV, where ε is −1.8 + 11i across c and 1.7 + 10i along c."]}, "run_times": {"this_property": ["r²SCAN single point with independent-particle optics (10 atoms, 384 k-points, 192-point k-mesh for the optics, 134 bands, k·p interpolation between the k-points): 3.1 min on 4 vCPUs (Intel Xeon)."]}}